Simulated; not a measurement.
{"formula": "CdZn4O5", "space_group": "I-4m2", "property": "refractive index and optical absorption", "method": {"name": "r²SCAN by independent particles, moved to HSE06's gap, without excitons, local fields, phonons or spin–orbit coupling", "program": "dft", "known_error": "In our tests on 54 crystals with direct gaps over 1.2 eV, it missed the refractive index measured below the gap by 3% on average, while Abbe numbers were about a quarter too high, and absorption near the edge was often only half the measured."}, "notes": ["The onsets share the error of HSE06's gap. In our tests on 31 oxides and halides of Zn, Cd, Ga, In, Ge, Sn or Sb, HSE06's gap was nearly always narrower than the measured one, by 0.55 eV on average.", "The remaining notes are on the crystal's structure and ground state.", "The gap of an oxide of Zn, Cd, In or tetravalent Sn in r²SCAN is often half the real one."], "caution": "Some of these results are doubtful; see the notes after them.", "structure": {"cell": {"a": 3.276, "c": 23.454}, "sites": [["Cd", "2a", 0, 0, 0], ["Zn", "4e", 0, 0, 0.2028], ["Zn", "4e", 0, 0, 0.3914], ["O", "2c", 0, 0.5, 0.25], ["O", "4f", 0, 0.5, 0.0615], ["O", "4f", 0, 0.5, 0.6557]], "relaxed_in": "r²SCAN", "starting_structure": "a calculated one, made by putting other elements into a structure from the Materials Project or the Crystallography Open Database and relaxing it with the learned potential PET-OMat"}, "values": {"refractive_index_at_long_wavelengths": 2.06, "electronic_permittivity": 4.25, "refractive_index_at_589_nm": 2.36, "refractive_index_at_589_nm_by_polarisation": {"across c": 2.33, "along c": 2.41}, "birefringence_at_long_wavelengths": 0.02, "birefringence_at_589_nm": 0.086, "abbe_number": null, "onset_of_direct_absorption_at_1_per_μm_eV": 1.9, "onset_above_band_gap_eV": 0.01, "onset_of_direct_absorption_at_10_per_μm_eV": 2.41, "direct_absorption_at_589_nm_per_μm": 7.0, "efficiency_of_an_ideal_solar_cell_0.5_μm_thick_by_direct_absorption_percent": 24.7}, "ground_state": {"method": "r²SCAN", "program": "dft", "energy_above_hull_meV_per_atom": 38, "magnetic_order": "none"}, "notes_on_the_results": {"notes": ["Every transition is moved up by 1.17 eV, which makes the least direct gap 1.89 eV, as in HSE06. That is also its band gap.", "The transition across r²SCAN's least direct gap, at Γ, is allowed: its Kane energy 2|p|²/m is 2.8 eV, as a mean over polarisations (4.1 across c and 0.00 along c). That is summed over the 2 transitions within about 0.03 eV of the lowest. Another strong transition lies only 0.05 eV higher, and isn't counted.", "The polarisations' onsets lie close together: their spread, from where one reaches 1 per μm to where all do, is 0.05 eV.", "Up to 9 eV, the mean ε₂, smoothed, has a peak of 1.9 at 2.9 eV.", "Light of 589 nm lies above the direct gap, so the index there is the real part of a complex one, which we haven't tested and which can change fast with the wavelength. The mean index doesn't rise from 656 nm to 486, where it is 2.42 and 2.15, so it has no Abbe number.", "Sunlight (AM1.5G) offers 17.2 mA/cm² above the band gap of 1.89 eV, of which a film 500 nm thick on a mirror, with no reflection at its front, absorbs 16.9. With only the radiative loss of a perfect absorber with that gap, a film's efficiency would be 24.7%. That is as uncertain as the absorption near the edge.", "The shift exceeds the gap that it corrects, so the strength of the absorption near the edge is uncertain."]}, "run_times": {"this_property": ["HSE06 single point (10 atoms, 144 k-points): 14 min on 16 vCPUs (AMD EPYC).", "r²SCAN single point with independent-particle optics, 2 runs (10 atoms, 256 k-points): 14 s (1 k-point for the optics, 14 empty bands) and 2.0 min (29 empty bands) on 4 vCPUs (AMD EPYC).", "Together these used 3.8 vCPU-hours."]}}